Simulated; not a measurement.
{"formula": "RuSeS", "space_group": "Fdd2", "property": "relaxed structure and formation energy", "method": {"name": "r²SCAN", "program": "dft", "known_error": "On compounds other than oxides and halides in our tests, it missed measured formation enthalpies by 0.06 eV per atom and volumes by 1.6% on average. Its competing phases and elements may have used any of our builds. Put on one zero, their energies agreed within 0.13 meV per atom in nine of ten, but about one magnetic run in fifty ended in another state."}, "notes": ["A learned potential took the relaxation's first steps, and DFT finished it. No distortion of lower symmetry was looked for, except any that an order of spins or orbitals brings, so the crystal may be unstable against one.", "The hull is built from a list of measured and predicted phases of these elements, in the same method. Most of those were relaxed by a learned potential and then loosely by DFT, which in a few left the potential's cell as it was.", "In our tests the cohesive energies of 22 transition metals missed by 0.4 eV per atom on average, and a compound carries its elements' errors in proportion.", "The formation energy is relative to hcp Ru, trigonal Se and orthorhombic S₈."], "structure": {"cell": {"a": 9.493, "b": 11.652, "c": 7.342}, "sites": [["Ru", "16b", 0.0038, 0.244, 0], ["Se", "16b", 0.1021, 0.0652, 0.5001], ["S", "16b", 0.1026, 0.0585, 0.9997]], "relaxed_in": "r²SCAN", "before_relaxation": {"source": "a calculated one from the Alexandria database", "space_group": "Fdd2", "cell": {"a": 9.541, "b": 11.716, "c": 7.397}, "sites": [["Ru", "16b", 0.0044, 0.2435, 0], ["Se", "16b", 0.1029, 0.0658, 0.4998], ["S", "16b", 0.1045, 0.059, 1]]}}, "values": {"formation_energy_eV_per_atom": -0.55, "energy_above_hull_meV_per_atom": 64, "cohesive_energy_eV_per_atom": 4.48, "band_gap_eV": 0.81, "gap_is_direct": false, "least_direct_gap_eV": 1.24, "density_g_per_cm3": 6.94, "volume_Å3_per_atom": 16.92, "magnetic_order": "none", "dimensions_of_bonding": 3, "is_polar": true, "nearest_neighbours_Å": {"Ru–S": 2.36, "Ru–Se": 2.43}, "neighbours": {"Ru": "3 S (1 at 2.36 and 2 at 2.41 Å) and 3 Se (2 at 2.43 and 1 at 2.44 Å) [RuS₃Se₃ octahedron, angles 81 to 99°]", "Se": "3 Ru (2 at 2.43 and 1 at 2.44 Å) and 1 Se at 2.46 Å", "S": "3 Ru (1 at 2.36 and 2 at 2.41 Å) and 1 S at 2.38 Å"}, "shortest_distances_of_other_pairs_Å": {"Ru–Ru": 3.67}, "lowest_mixture_of_other_formulas": [{"formula": "RuS2", "space_group": "Pa-3", "share_of_atoms": 0.5, "formation_energy_eV_per_atom": -0.703, "structure_is_from": "the Materials Project"}, {"formula": "RuSe2", "space_group": "Pa-3", "share_of_atoms": 0.5, "formation_energy_eV_per_atom": -0.524, "structure_is_from": "the Materials Project"}], "energy_above_that_mixture_meV_per_atom": 64}, "notes_on_the_results": {"notes": ["Through its 3 Se and 3 S, Ru shares edges with 2 Ru, and corners with 8 Ru (Ru–S/Se–Ru 118 to 123°).", "Another structure of this formula, one from the Materials Project in space group P2_13, lies 45 meV per atom below the crystal. That structure has a formation energy of −0.595 eV per atom and 16.3 Å³ per atom, and is listed with 12 atoms in its primitive cell. On its own mesh of k-points, that structure's gap is 0.6 eV in r²SCAN (a full calculation, which looks between those k-points, may find it up to 1 eV narrower, or closed).", "No moments survive from a start with parallel spins.", "The band gap is indirect, from a point near k = (0.85, 0.01, 0.02) to Γ. The least direct gap lies at a point near k = (0.87, 0.07, 0.02). Here k is in the reciprocal axes of the conventional cell.", "At its size, the gap in r²SCAN is typically 20 to 40% too narrow, by our tests, and can be under half the real one."]}, "run_times": {"relaxation_and_ground_state": ["The learned potential PET-MAD, first guess at the structure, which DFT may not use (12 atoms): 18 s on 4 vCPUs (AMD EPYC).", "r²SCAN single point, 3 runs (12 atoms): from 16 s (192 k-points) to 31 s (45 k-points, spin-polarised) on 4 vCPUs, summing to 71 s.", "r²SCAN relaxation (12 atoms, 105 k-points, 5 steps): 10 s on 16 vCPUs (AMD EPYC).", "r²SCAN single point with band energies (12 atoms, 5×5×5 k-mesh, bands at 116 k-points): 15 s on 16 vCPUs (AMD EPYC).", "r²SCAN single point with band energies, 2 runs (12 atoms, 5×5×5 k-mesh): 26 s (bands at 34 k-points) and 33 s (bands at 55 k-points) on 4 vCPUs (AMD EPYC).", "Together these used 17 vCPU-minutes."]}}